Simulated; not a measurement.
{"formula": "TlPbPS4", "space_group": "Pnma", "property": "electric field gradients and quadrupole couplings", "method": {"name": "r²SCAN+rVV10", "program": "dft", "known_error": "In our tests on 74 crystals, 83 quadrupole couplings of various elements lay typically 10% from the measured ones, and within 25% four times in five, though small ones can be far off."}, "notes": ["The gradients are for atoms at rest. Vzz is the tensor's principal value of largest size. A coupling is the size of eQVzz/h, for the isotope's tabulated quadrupole moment Q (Stone, IAEA, INDC(NDS)-0833, 2021). A site's number counts its element's sites in the structure's order.", "Spin–orbit coupling is left out, which can move the gradients at and beside Tl and Pb. In our tests it moved some heavy elements' by next to nothing, and Bi's in Bi₂Se₃ by over half.", "We haven't compared a gradient at Tl and Pb with measurement, so the known error doesn't cover it.", "The remaining notes are on the crystal's structure and ground state.", "The gap in r²SCAN+rVV10 is typically 20 to 30% too narrow, by our tests.", "With spin–orbit coupling a gap in r²SCAN+rVV10 is usually too narrow, so it needn't be nearer the real one than the gap without."], "structure": {"cell": {"a": 12.284, "b": 6.571, "c": 8.663}, "sites": [["Tl", "4c", 0.1063, 0.25, 0.1263], ["Pb", "4c", 0.1313, 0.25, 0.6066], ["P", "4c", 0.3468, 0.25, 0.8738], ["S", "4c", 0.432, 0.25, 0.0776], ["S", "4c", 0.4489, 0.25, 0.6873], ["S", "8d", 0.2469, 0.0014, 0.8641]], "relaxed_in": "r²SCAN+rVV10", "starting_structure": "a measured one from the Crystallography Open Database"}, "values": {"sites": {"Tl": {"Vzz_1e21_V_per_m2": 5.01, "asymmetry": 0.53}, "Pb": {"Vzz_1e21_V_per_m2": 17.9, "asymmetry": 0.45}, "P": {"Vzz_1e21_V_per_m2": 0.44, "asymmetry": 0.25}, "S1": {"Vzz_1e21_V_per_m2": 16.5, "asymmetry": 0.14, "Vzz_axis": "towards a neighbouring P", "isotope": "33S", "quadrupole_coupling_size_MHz": 27.7, "highest_NQR_line_MHz": 13.9}, "S2": {"Vzz_1e21_V_per_m2": 16.8, "asymmetry": 0.27, "Vzz_axis": "towards a neighbouring P", "isotope": "33S", "quadrupole_coupling_size_MHz": 28.1, "highest_NQR_line_MHz": 14.2}, "S3": {"Vzz_1e21_V_per_m2": 15.7, "asymmetry": 0.28, "Vzz_axis": "towards a neighbouring P", "isotope": "33S", "quadrupole_coupling_size_MHz": 26.3, "highest_NQR_line_MHz": 13.3}}}, "ground_state": {"method": "r²SCAN+rVV10", "program": "dft", "energy_above_hull_meV_per_atom": 0, "magnetic_order": "none"}, "notes_on_the_results": {"notes": ["By Löwdin's projections, S1's p orbital along the axis of Vzz holds 1.20 electrons, and the two across it 1.69 each on average; S2's p orbital along the axis of Vzz holds 1.20 electrons, and the two across it 1.69 each on average; S3's p orbital along the axis of Vzz holds 1.20 electrons, and the two across it 1.66 each on average. These counts move charge from anions to cations, so they compare only between sites with like neighbours, and to about 0.03 electron. In our tests such counts followed large changes of a gradient, but not always those of about 10%."]}, "run_times": {"this_property": ["r²SCAN+rVV10 single point with electric field gradients (28 atoms, 72 k-points): 18 s on 16 vCPUs (AMD EPYC).", "r²SCAN+rVV10 single point (28 atoms, 72 k-points): 24 s on 16 vCPUs (AMD EPYC).", "Together these used 11 vCPU-minutes."]}}